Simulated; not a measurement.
{"formula": "CsNaTiO3", "space_group": "Cmcm", "property": "Seebeck coefficient against doping and temperature", "of": {"carriers": "electrons"}, "method": {"name": "Boltzmann equation at a constant relaxation time, on HSE06's bands with spin–orbit coupling, as our own script fitted them to its levels and r²SCAN's", "program": "The DFT code and BoltzTraP2 26.3.1", "known_error": "In our only tests with gaps over 1 eV in r²SCAN, on three oxides and TiCoSb, whose gaps reach 2.2 eV, it fell short of all 14 measured coefficients, typically by a third."}, "notes": ["BoltzTraP2 interpolated the bands from 205 k-points that symmetry leaves distinct, and misses further points near the edges by about 2 meV.", "Each mass is that of one parabolic band with as many electrons and the same conductivity or Seebeck coefficient.", "The values without an axis are for grains of all orientations side by side.", "While one sign of carrier conducts, the coefficient depends on how the relaxation time changes with energy, and not on its length. The second set of values has scattering in proportion to the density of states, which in doped crystals missed measurements by more, nearly always falling short, and sometimes had the wrong sign.", "The highest power factor is sought among the dopings of 10¹⁷ to 10²¹ per cm³ that give the coefficient the carriers' own sign, and leave the Fermi level within 0.5 eV of the gap.", "Doping only moves the Fermi level in the static crystal's bands, which is crude at 10²¹ per cm³. Phonon drag and polarons are left out, and whether the crystal can be so doped or so heated isn't calculated.", "The remaining notes are on the crystal's structure and ground state.", "In a wide-gap oxide of Ti, V, Nb, Ta, Mo or W, the gap in r²SCAN is typically 0 to 15% below the measured edge of absorption, by our tests."], "values": {"net_doping_per_cm3": [1e+18, 1e+19, 1e+20, 1e+21], "seebeck_coefficient_microvolt_per_K": {"300 K": [-572, -375, -191, -72], "600 K": [-679, -481, -288, -120], "900 K": [-731, -532, -336, -150]}, "seebeck_coefficient_with_scattering_by_density_of_states_microvolt_per_K": {"300 K": [-502, -306, -126, -21], "600 K": [-603, -405, -214, -70], "900 K": [-668, -470, -275, -110]}, "seebeck_coefficient_by_axis_microvolt_per_K": {"a": {"300 K": [-563, -366, -181, -46], "600 K": [-651, -453, -258, -77], "900 K": [-692, -493, -296, -102]}, "b": {"300 K": [-549, -352, -164, -16], "600 K": [-625, -427, -231, -44], "900 K": [-664, -465, -267, -69]}, "c": {"300 K": [-581, -385, -202, -85], "600 K": [-698, -500, -307, -138], "900 K": [-749, -551, -354, -165]}}, "conductivity_over_relaxation_time_1e18_per_ohm_m_s": {"300 K": [0.016, 0.16, 1.6, 12], "600 K": [0.013, 0.13, 1.3, 11], "900 K": [0.011, 0.11, 1.1, 9.4]}, "conductivity_over_relaxation_time_by_axis_1e18_per_ohm_m_s": {"a": {"300 K": [0.013, 0.13, 1.2, 7.5], "600 K": [0.0091, 0.091, 0.86, 5.8], "900 K": [0.0064, 0.064, 0.62, 4.5]}, "b": {"300 K": [0.0075, 0.074, 0.67, 2.8], "600 K": [0.0045, 0.045, 0.41, 2.1], "900 K": [0.0028, 0.028, 0.26, 1.6]}, "c": {"300 K": [0.029, 0.29, 2.8, 25], "600 K": [0.026, 0.26, 2.6, 24], "900 K": [0.024, 0.24, 2.4, 22]}}, "fermi_level_above_the_conduction_band_bottom_eV": {"300 K": [-0.11, -0.04, 0.03, 0.15], "600 K": [-0.28, -0.16, -0.03, 0.13], "900 K": [-0.48, -0.3, -0.12, 0.1]}, "conductivity_mass_in_electron_masses": {"300 K": [1.7, 1.7, 1.8, 2.4], "600 K": [2.1, 2.1, 2.2, 2.6], "900 K": [2.5, 2.6, 2.6, 3.0]}, "seebeck_mass_in_electron_masses": {"300 K": [1.8, 1.8, 1.9, 2.5], "600 K": [2.1, 2.1, 2.1, 2.3], "900 K": [2.1, 2.1, 2.1, 2.0]}, "highest_power_factor_over_relaxation_time_1e10_W_per_m_K2_s": {"300 K": 6.6, "600 K": 16, "900 K": 22}, "doping_at_that_power_factor_per_cm3": {"300 K": 4e+20, "600 K": 6e+20, "900 K": 7e+20}, "seebeck_coefficient_at_that_power_factor_microvolt_per_K": {"300 K": -105, "600 K": -153, "900 K": -176}, "gap_of_these_bands_eV": 5.16}, "structure": {"cell": {"a": 6.007, "b": 11.207, "c": 5.627}, "sites": [["Cs", "4c", 0, 0.2317, 0.25], ["Na", "4c", 0, 0.9265, 0.25], ["Ti", "4c", 0, 0.5484, 0.25], ["O", "4c", 0, 0.7045, 0.25], ["O", "8e", 0.2885, 0, 0]], "relaxed_in": "r²SCAN", "starting_structure": "a calculated one from the Materials Project"}, "ground_state": {"method": "r²SCAN", "program": "dft", "energy_above_hull_meV_per_atom": 0, "magnetic_order": "none"}, "notes_on_the_results": {"notes": ["The bands are r²SCAN's, corrected by a fit to HSE06's own levels at 39 k-points. Near the edges the fit misses a point that is left out of it by about 2 meV, on average.", "The bands have a gap of 5.16 eV, against a gap of 3.94 eV in r²SCAN with spin–orbit coupling.", "Within 0.3 eV of their bottom, the conduction bands have minima at Γ (one valley)."]}, "run_times": {"this_property": ["r²SCAN+SOC single point with band energies, 6 runs (12 atoms, 48 k-points): from 9 s (bands at 8 k-points) to 24 s (bands at 74 k-points) on 16 vCPUs (Intel Xeon), summing to 86 s.", "Gaussian-process model of a hybrid's correction to the bands, 3 runs: 1 to 2 s each on 4 vCPUs (Intel Xeon), summing to 4 s.", "HSE06+SOC single point with band energies, 2 runs (12 atoms, 3×3×3 k-mesh, light settings): 59 s (bands at 13 k-points) and 86 s (bands at 18 k-points) on 16 vCPUs (Intel Xeon).", "BoltzTraP2, band interpolation and Boltzmann transport (12 atoms, 11 bands, 205 irreducible k-points): 7 s on 4 vCPUs (Intel Xeon).", "BoltzTraP2, band interpolation and search for valleys (12 atoms, 11 bands, 205 irreducible k-points): 3 s on 4 vCPUs (Intel Xeon).", "Together these used 63 vCPU-minutes."]}}